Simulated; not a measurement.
{"material": "amorphous Si₇₆Te₂₄ oxide", "family": "optical oxide films and glasses", "design": {"base": "Si", "second": "Te", "second_percent": 24, "third": null, "third_percent": 0, "fourth": null, "fourth_percent": 0}, "nominal_atomic_percent": {"O": 66.67, "Si": 25.33, "Te": 8.0}, "method": "One cell of this glass, which learned potentials quenched from the melt and DFT then relaxed. One cell's values scatter about the glass's. Springs kept the hot anions from pairing. So fast a quench leaves more disorder than a real glass has, and the composition may really crystallise or unmix. VASP then calculated the cells in r²SCAN+rVV10 at one k-point, without spin. A cell counts as relaxed if no force is over 0.15 eV/Å. A learned potential proposes how the ions follow a strain or a field, and directions in which it slides are pinned. That can leave one cell's modulus a fifth too high. The moduli are Voigt's averages, an upper bound. Neighbours are counted within 1.32 times the cation's usual distance to its three nearest anions, and their means are over the cations. The mean bond length averages each kind of bond's median. The formation energy is from the elements' crystals and molecules, whose runs had their own cutoff and k-meshes, with no correction. The electrons' responses are plain r²SCAN's. The spectrum is of independent electrons on a finer mesh, with the empty bands raised by HSE06's shift. Tauc's line is fitted where α is 30,000 to 200,000 per cm, and no gap is given where it ends well below the cells' lowest transitions. The index is at 633 nm, from ε∞ in a finite field, with that spectrum's dispersion.", "check_against_measurements": {"summary": "Against measurements on dense films and bulk glasses of oxides and oxynitrides, this method's mean error, and its root-mean-square error in a change, were: density 1% low and 5% (45 cases); Young's modulus 18% low and 21% (29 cases); index 1% high and 3% (34 cases); dielectric constant κ 3% low and 37% (76 cases); Tauc gap 13% low and 23% (31 cases, and 1 with no value). Over amorphous materials of all sorts, they were 1% high and 2% for 50 bond lengths, and 1% high and 13% for 53 coordination numbers. No formation energy or thermal conductivity was compared.", "properties": {"density": {"bar": "met", "least_change_taken_as_resolved": "12%"}, "Young's modulus": {"bar": "missed, with an error in a change of 21% (23% among films), against a bar of 11% and 64% for predicting no change", "least_change_taken_as_resolved": "26%"}, "refractive index": {"bar": "missed, with an error in a change of 4.1% among films, against a bar of 3.5% and 19% for predicting no change", "least_change_taken_as_resolved": "7%"}, "dielectric constant κ": {"bar": "missed, with an error in a change of 37% (45% among films), against a bar of 15% and 90% for predicting no change", "least_change_taken_as_resolved": "57%"}, "Tauc gap": {"bar": "missed, with an error in a change of 23%, against a bar of 9% and 39% for predicting no change", "least_change_taken_as_resolved": "26%"}, "mean bond length": {"bar": "missed, with an error in a change of 2.7% among films, against a bar of 2% and 22% for predicting no change", "least_change_taken_as_resolved": "4%"}, "mean coordination number": {"bar": "missed, with an error in a change of 13% (15% among films), against a bar of 10% and 69% for predicting no change", "least_change_taken_as_resolved": "17%"}}}, "atoms_in_the_cell": {"O": 66, "Si": 25, "Te": 8}, "density_g_per_cm3": 3.118, "youngs_modulus_gpa": 56.445, "mean_coordination": 3.939, "mean_bond_length_angstrom": 1.699, "formation_energy_ev_per_atom": -2.513, "static_dielectric_constant": 5.931, "refractive_index": 1.647, "tauc_gap_ev": 3.546, "bulk_modulus_gpa": 29.075, "shear_modulus_gpa": 23.99, "electronic_dielectric_constant": 2.637, "hse06_gap_between_levels_at_gamma_ev": 3.555, "failures": [], "structure_from_the_learned_potential": {"cubic_cell_side_angstrom": 11.329, "positions_angstrom": {"O": [[0.166, 5.665, 4.072], [2.928, 8.05, 1.617], [6.765, 1.248, 10.878], [9.087, 3.542, 4.399], [7.704, 0.278, 8.593], [7.559, 0.818, 2.032], [6.784, 2.748, 8.745], [6.761, 3.81, 6.014], [9.541, 0.498, 3.729], [2.631, 6.775, 3.805], [5.834, 3.767, 3.621], [6.117, 7.797, 9.285], [0.17, 0.868, 7.999], [7.725, 9.656, 4.659], [5.175, 0.656, 8.796], [4.999, 1.082, 1.534], [3.039, 1.11, 4.047], [9.553, 10.949, 10.291], [3.93, 6.464, 7.492], [1.033, 9.944, 9.124], [10.671, 10.161, 5.549], [4.287, 8.152, 5.437], [4.175, 3.066, 5.526], [7.507, 7.654, 2.837], [2.541, 8.152, 10.404], [10.419, 5.093, 10.611], [2.579, 0.071, 1.729], [9.753, 8.196, 4.017], [1.782, 5.823, 6.141], [9.941, 7.804, 6.612], [8.762, 9.186, 8.482], [7.41, 7.483, 0.215], [5.051, 3.758, 10.402], [3.976, 6.147, 11.263], [4.996, 8.569, 0.155], [5.293, 10.456, 3.78], [10.048, 0.745, 1.216], [6.165, 5.261, 8.545], [7.13, 1.242, 4.995], [10.988, 1.409, 5.542], [2.68, 9.668, 3.797], [6.627, 3.136, 1.313], [0.756, 8.011, 5.122], [7.691, 4.536, 10.524], [10.691, 5.66, 7.943], [1.752, 7.781, 7.958], [4.556, 0.513, 6.115], [6.35, 7.179, 6.789], [8.359, 6.557, 8.469], [10.925, 3.709, 2.152], [0.496, 0.762, 10.61], [3.05, 2.233, 0.164], [0.752, 11.297, 3.588], [8.868, 5.738, 1.474], [9.727, 2.357, 10.4], [0.18, 3.368, 7.097], [3.893, 11.096, 10.89], [2.151, 1.714, 6.387], [4.959, 5.575, 5.253], [2.546, 0.782, 8.939], [8.811, 9.848, 2.194], [7.138, 9.86, 10.482], [6.229, 5.702, 1.814], [1.93, 5.196, 8.722], [4.137, 4.121, 1.7], [3.612, 9.757, 8.628]], "Si": [[6.758, 6.736, 8.282], [8.388, 8.866, 3.437], [10.595, 8.559, 5.329], [1.05, 0.238, 9.2], [8.312, 10.366, 9.466], [6.591, 1.235, 9.277], [5.714, 4.215, 2.098], [6.405, 8.439, 10.731], [3.86, 11.233, 9.287], [2.332, 6.303, 7.579], [10.843, 0.107, 4.582], [2.342, 11.187, 3.296], [6.447, 4.096, 9.603], [4.862, 6.878, 6.213], [0.613, 1.842, 6.79], [6.471, 1.53, 1.112], [3.608, 7.698, 0.207], [3.526, 1.569, 5.524], [2.276, 8.895, 9.019], [1.356, 6.568, 4.766], [3.602, 0.837, 0.749], [7.542, 6.633, 1.582], [8.985, 0.124, 2.251], [5.384, 4.037, 5.126], [10.242, 0.941, 10.951]], "Te": [[9.937, 7.572, 8.475], [3.409, 4.215, 11.27], [8.171, 2.549, 5.834], [0.161, 4.293, 8.911], [11.069, 3.78, 3.946], [3.862, 8.239, 3.386], [9.219, 4.096, 0.363], [6.106, 10.673, 5.382]]}}, "structure_relaxed_by_dft": {"cubic_cell_side_angstrom": 11.396, "positions_angstrom": {"O": [[0.164, 5.7, 4.098], [2.978, 8.097, 1.609], [6.837, 1.242, 10.966], [9.139, 3.584, 4.492], [7.73, 0.257, 8.66], [7.62, 0.824, 2.063], [6.809, 2.738, 8.814], [6.784, 3.833, 6.037], [9.634, 0.523, 3.745], [2.604, 6.844, 3.799], [5.849, 3.783, 3.642], [6.184, 7.828, 9.291], [0.195, 0.847, 8.05], [7.71, 9.729, 4.615], [5.199, 0.653, 8.924], [5.054, 1.07, 1.541], [3.048, 1.083, 4.137], [9.6, 11.027, 10.342], [3.945, 6.515, 7.52], [1.062, 10.011, 9.229], [10.695, 10.231, 5.585], [4.278, 8.166, 5.431], [4.199, 3.066, 5.552], [7.581, 7.712, 2.786], [2.566, 8.159, 10.457], [10.421, 5.111, 10.611], [2.6, 0.134, 1.785], [9.766, 8.258, 4.068], [1.779, 5.919, 6.167], [10.026, 7.859, 6.661], [8.847, 9.228, 8.544], [7.419, 7.48, 0.175], [5.084, 3.797, 10.451], [4.032, 6.172, 11.344], [5.026, 8.611, 0.089], [5.297, 10.604, 3.832], [10.094, 0.76, 1.207], [6.218, 5.275, 8.577], [7.202, 1.275, 5.056], [11.088, 1.412, 5.591], [2.723, 9.716, 3.79], [6.666, 3.14, 1.33], [0.73, 8.086, 5.119], [7.722, 4.544, 10.576], [10.779, 5.693, 7.99], [1.777, 7.863, 8.004], [4.613, 0.533, 6.196], [6.362, 7.19, 6.789], [8.407, 6.59, 8.422], [10.951, 3.718, 2.232], [0.478, 0.788, 10.668], [3.116, 2.262, 0.178], [0.771, 11.326, 3.651], [8.918, 5.761, 1.423], [9.756, 2.37, 10.451], [0.191, 3.371, 7.175], [3.875, 11.161, 10.995], [2.182, 1.729, 6.471], [4.945, 5.582, 5.281], [2.564, 0.789, 9.026], [8.899, 9.928, 2.213], [7.202, 9.878, 10.531], [6.297, 5.714, 1.84], [1.935, 5.268, 8.748], [4.186, 4.158, 1.693], [3.634, 9.822, 8.721]], "Si": [[6.796, 6.753, 8.279], [8.427, 8.929, 3.427], [10.634, 8.626, 5.363], [1.062, 0.243, 9.276], [8.37, 10.413, 9.519], [6.632, 1.223, 9.363], [5.763, 4.231, 2.114], [6.446, 8.462, 10.75], [3.872, 11.299, 9.388], [2.341, 6.38, 7.61], [10.917, 0.113, 4.625], [2.363, 11.249, 3.343], [6.481, 4.109, 9.643], [4.866, 6.902, 6.222], [0.633, 1.841, 6.853], [6.53, 1.528, 1.133], [3.649, 7.728, 0.192], [3.553, 1.568, 5.6], [2.295, 8.953, 9.097], [1.334, 6.636, 4.78], [3.635, 0.855, 0.781], [7.593, 6.659, 1.557], [9.059, 0.142, 2.271], [5.401, 4.05, 5.151], [10.285, 0.955, 11.005]], "Te": [[9.976, 7.593, 8.51], [3.463, 4.241, 11.338], [8.206, 2.596, 5.899], [0.201, 4.334, 8.949], [11.12, 3.82, 4.012], [3.859, 8.263, 3.39], [9.258, 4.12, 0.316], [6.148, 10.773, 5.406]]}}, "run_times": ["melt and quench on the learned potential PET-MAD-S 1.6 (with VASP's single points, to correct its pressure), 6 runs (99 to 102 atoms): 4,293 to 6,871 s each on 4 vCPUs (AMD EPYC, Intel Xeon).", "r²SCAN+rVV10 relaxation in VASP, 6 runs (99 to 102 atoms): 397 to 938 s each on 16 vCPUs (AMD EPYC, Intel Xeon).", "r²SCAN response to a field in VASP, 4 runs (99 to 102 atoms): 843 to 2,574 s each on 16 vCPUs (AMD EPYC, Intel Xeon).", "r²SCAN+rVV10 force constants in VASP, 4 runs (99 to 102 atoms): 407 to 969 s each on 16 vCPUs (AMD EPYC, Intel Xeon).", "r²SCAN+rVV10 elastic constants in VASP, 6 runs (99 to 102 atoms): 849 to 1,845 s each on 16 vCPUs (AMD EPYC).", "HSE06 levels in VASP, 4 runs (99 to 102 atoms): 162 to 218 s each on 16 vCPUs (AMD EPYC, Intel Xeon).", "r²SCAN optical spectrum in VASP, 4 runs (99 to 102 atoms): 373 to 774 s each on 16 vCPUs (AMD EPYC, Intel Xeon).", "r²SCAN response to a field in VASP (again, by damped steps, as the Born charges had missed their sum rule), 2 runs (99 to 102 atoms): 2,615 to 2,759 s each on 16 vCPUs (AMD EPYC)."]}